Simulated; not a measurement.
{"formula": "CuGa3As2Te2", "space_group": "P-4m2", "property": "point defect", "of": {"defect": "Cu vacancy"}, "method": {"name": "r²SCAN+rVV10 supercell at one k-point, searched from several starting structures in PBEsol, corrected for its size, and set against HSE06's band edges", "program": "VASP 6.6.1, with our DFT code for the band edges and the permittivity, and pydefect 0.10.1 for the correction", "known_error": "This sort of defect wasn't checked systematically, but donors' levels deeper than 0.1 eV were 0.4 eV from measured ones on average, and anion vacancies' 0.6 eV; formation energies were 0.5 eV off for Schottky and Frenkel pairs, nearly all in halides, and a like calculation of neutral oxygen vacancies was 0.8 eV off."}, "notes": ["The remaining notes are on the crystal's structure and ground state.", "r²SCAN+rVV10 puts Cu's and Ag's filled d levels too high, so such a compound's gap is typically 0.6 to 1.1 eV too narrow, and can close.", "With spin–orbit coupling a gap in r²SCAN+rVV10 is usually too narrow, so it needn't be nearer the real one than the gap without."], "caution": "Some of these results are doubtful; see the notes after them.", "structure": {"cell": {"a": 4.098, "c": 11.733}, "sites": [["Cu", "1a", 0, 0, 0], ["Ga", "1d", 0, 0, 0.5], ["Ga", "2f", 0.5, 0.5, 0.2653], ["As", "2g", 0, 0.5, 0.3822], ["Te", "2g", 0, 0.5, 0.8742]], "relaxed_in": "r²SCAN+rVV10", "starting_structure": "a calculated one, made by putting other elements into a structure from the Materials Project or the Crystallography Open Database and relaxing it with the learned potential PET-OMat"}, "values": {"host_band_gap_eV": 0.93, "stable_charges": [0, -1], "transition_levels": [{"charges": "0/-1", "above_valence_band_eV": 0.04, "below_conduction_band_eV": 0.9, "kind": "shallow acceptor"}], "formation_energy_with_fermi_level_at_valence_band_top_eV": {"0": 0.21, "-1": 0.24}, "formation_energy_with_fermi_level_in_mid_gap_eV": -0.23, "growth_for_these_energies": {"favours_the_defect": "most", "chemical_potentials_from_elements_at_0_K_eV": {"Cu": -0.28}, "in_equilibrium_with": ["the phases into which the crystal would decompose, in its place", "elemental As", "solid GaAs from the Materials Project", "solid CuGaTe₂ from the Materials Project", "solid CuGa₅Te₈ (structure by analogy)"]}, "opposite_growth": {"chemical_potentials_from_elements_at_0_K_eV": {"Cu": 0.0}, "in_equilibrium_with": ["the phases into which the crystal would decompose, in its place", "elemental Cu"], "adds_to_formation_energy_eV": 0.28}}, "ground_state": {"method": "r²SCAN+rVV10", "program": "our DFT code", "energy_above_hull_meV_per_atom": 16, "magnetic_order": "none"}, "notes_on_the_results": {"notes": ["Charges from +1 to −1 were calculated, in a supercell of 64 atoms whose images lie 11.6 Å apart. There, at one mean-value k-point, away from Γ, VASP relaxed six defect structures with PBEsol, and then, with r²SCAN+rVV10, the best at each charge that the defect held. A relaxation stops, often at its first step in the second functional, once it is predicted to gain under 4 meV more in the first or 8 meV in the second, and that gain is counted. One that runs out of steps may have up to 50 meV left. The size correction (after Kumagai and Oba) uses a static permittivity of 12.3 to 12.5 by axis, from our DFT code's perturbation theory with r²SCAN. That functional gives this crystal a direct gap of only 0.42 eV, so the permittivity is a rough one, from a coarse k-mesh that avoids the points of high symmetry.", "Aligned by the mean electrostatic potential, HSE06's valence-band top lies 0.34 eV below r²SCAN+rVV10's, and its conduction-band bottom 0.20 eV above r²SCAN+rVV10's, whose gap is 0.40 eV with the supercell's settings. These values leave out spin–orbit coupling, which narrows the ground state's gap by 0.12 eV. Unless it is said below, a deep level stays put while those edges move, so its depth changes by that edge's shift.", "The level (0/−1) is shallow: no deeper state of its hole was found by a search that began in PBEsol, and a hydrogen-like model with a calculated band mass of 0.4 free-electron masses binds it by roughly 0.035 eV.", "At a charge of −1, its 4 nearest Te (at first 2.53 Å away) move about 0.1 Å inwards.", "These energies put the crystal 16 meV per atom above its competing phases of other formulas, which is within the functional's error, so it is taken as level with them, which narrows the chemical potentials' range or fixes them.", "With the Fermi level less than 0.69 eV below the conduction-band bottom its energy is below zero, so it would form until it had pushed the Fermi level back."]}, "run_times": {"this_property": ["Our DFT code, r²SCAN single point, 2 runs (8 atoms): 11 s (50 k-points) and 14 s (196 k-points) on 4 vCPUs (AMD EPYC).", "Our DFT code, r²SCAN single point with band energies, 3 runs (8 atoms): from 11 s (147 k-points, bands at 4 k-points) to 30 s (128 k-points, bands at 85 k-points) on 4 vCPUs (AMD EPYC), summing to 54 s.", "Our DFT code, HSE06 single point with band energies (8 atoms, 147 k-points, bands at 3 k-points): 2.0 min on 16 vCPUs (AMD EPYC).", "Our DFT code, HSE06 single point (8 atoms, 147 k-points): 60 s on 16 vCPUs (AMD EPYC).", "Our DFT code, r²SCAN DFPT permittivity and Born charges with their ground state (8 atoms, 50 k-points): 6.3 min on 4 vCPUs (AMD EPYC).", "Our DFT code, r²SCAN DFPT Γ-point phonons with their ground state (8 atoms, 50 k-points): 22 min on 4 vCPUs (AMD EPYC).", "pydefect, finite-size charge corrections, 5 runs: 2 to 3 s each on 4 vCPUs (AMD EPYC), summing to 11 s.", "Its runs, timed or not, include those on the perfect crystal, and any on an element, but not those behind its hull of competing phases."]}}